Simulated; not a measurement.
{"material": "amorphous Zn₀.₆Ba₀.₄O₁ on GaN", "family": "amorphous insulators on GaN and silicon carbide", "design": {"channel": "GaN", "host": "Zn", "guest": "Ba", "share": 0.4, "nitrogen": 0}, "what": "one periodic stack of amorphous Zn₀.₆Ba₀.₄O₁ and GaN(0001), with two interfaces", "formula": "Ba24Ga120Zn36H18N120O69", "method": "Quenched from the melt with the learned potential PET-MAD, and partly relaxed in r²SCAN with the channel's inner planes held. The barriers use this stack's line-up, HSE06 edges for the channel, and dielectric-dependent PBE0 edges for the vibrating glass. The channel is two mirrored halves, whose backs are capped with hydrogen and face each other across a gap.", "check_against_measurements": {"summary": "Barriers for holes were compared with 18 photoemission values from three groups, mostly of simple oxides on GaN. A change of insulator within one group's values was 0.63 eV off, against 1.03 eV for predicting no change, but among the metal oxides alone it was hardly better than predicting no change. Barriers for electrons failed the same check (1.6 eV off, no better than no change), and oxynitrides, the interface's own dipole and the other properties are unchecked.", "properties": {"barrier for holes": {"bar": "missed, with an error in a change of 0.63 eV, where 0.5 was allowed and predicting no change gives 1.03", "least_change_taken_as_resolved": "0.65 eV"}}, "failed": {"barrier for electrons": "an error in a change of 1.63 eV, against a bar of 0.50 and 1.60 for predicting no change"}}, "known_limit": "Against 12 measured cases on GaN and SiC, ten of this method's conduction edges were within about 0.8 eV, as often high as low. MgO's was about 3 eV too low, and that of an oxide of Al and Ti 1.5 eV too high. So a change in the barrier for electrons between insulators was no better than predicting none.", "caveats": ["By our own rule, a cell is partly crystallised if its cations' strongest Bragg peak is over half a perfect crystal's. Glassy ones have 0.15 to 0.4 of it, and some lie between.", "The hybrid's gaps of these glasses can miss those of real films by about 2 eV either way. Silica's is 9.9 eV against a measured 8.9 (Afanas'ev and Stesmans, 2000), and MgO's barriers on GaN are 2.3 eV for holes and 0.1 for electrons, against a measured 1.2 and 2.8 (Supardan and colleagues, 2019)."], "against_photoemission": "This very pair wasn't compared. In the check's ZnO on GaN, the barrier for holes is 0.71 eV below one group's measured value. This design may miss by another amount.", "quench_ps": 14.1, "partly_crystallised": false, "strongest_bragg_peak_of_the_cations": 0.201, "barriers_ev": {"electrons": 0.576, "holes": 0.268}, "r2scan_gap_at_one_k_point_ev": 1.804, "largest_force_left_ev_angstrom": 0.222, "structure_from_learned_potential": {"lattice_angstrom": [[9.567, 5.524, 0.0], [-9.567, 5.524, 0.0], [0.0, 0.0, 51.826]], "sites_fractional": [["Ga", 0.9998, 0.5026, 0.5285], ["Ga", 0.168, 0.8377, 0.5423], ["Ga", 0.9983, 0.0018, 0.5424], ["Ga", 0.171, 0.3377, 0.5425], ["Ga", 0.3362, 0.668, 0.5422], ["Ga", 0.335, 0.1706, 0.5425], ["Ga", 0.5065, 0.5032, 0.5433], ["Ga", 0.6677, 0.8395, 0.5425], ["Ga", 0.5027, 0.0035, 0.5408], ["Ga", 0.6679, 0.3309, 0.543], ["Ga", 0.8364, 0.6702, 0.5429], ["Ga", 0.8383, 0.1721, 0.5406], ["N", 0.1697, 0.6719, 0.5284], ["N", 0.3342, 0.0033, 0.5294], ["N", 0.1663, 0.1684, 0.5297], ["N", 0.3391, 0.5031, 0.5297], ["N", 0.4999, 0.8343, 0.529], ["N", 0.5027, 0.3353, 0.5297], ["N", 0.6698, 0.6714, 0.5302], ["N", 0.8347, 0.0026, 0.5288], ["N", 0.6696, 0.1689, 0.5285], ["N", 0.8311, 0.5021, 0.5284], ["N", 0.0014, 0.8353, 0.5295], ["N", 0.0061, 0.3374, 0.5276], ["Ga", 0.1723, 0.6724, 0.4901], ["Ga", 0.3338, 0.0013, 0.4917], ["Ga", 0.1666, 0.1663, 0.492], ["Ga", 0.3346, 0.5003, 0.492], ["Ga", 0.5009, 0.8338, 0.4916], ["Ga", 0.4997, 0.3335, 0.4921], ["Ga", 0.6664, 0.6674, 0.4922], ["Ga", 0.8333, 0.9992, 0.4915], ["Ga", 0.6669, 0.1671, 0.4914], ["Ga", 0.8277, 0.5001, 0.4902], ["Ga", 0.0, 0.8337, 0.4919], ["Ga", 0.0009, 0.3292, 0.4898], ["N", 0.0, 0.5, 0.4789], ["N", 0.1667, 0.8333, 0.4789], ["N", 0.0, 0.0, 0.4789], ["N", 0.1667, 0.3333, 0.4789], ["N", 0.3333, 0.6667, 0.4789], ["N", 0.3333, 0.1667, 0.4789], ["N", 0.5, 0.5, 0.4789], ["N", 0.6667, 0.8333, 0.4789], ["N", 0.5, 0.0, 0.4789], ["N", 0.6667, 0.3333, 0.4789], ["N", 0.8333, 0.6667, 0.4789], ["N", 0.8333, 0.1667, 0.4789], ["Ga", 0.0, 0.5, 0.4412], ["Ga", 0.1667, 0.8333, 0.4412], ["Ga", 0.0, 0.0, 0.4412], ["Ga", 0.1667, 0.3333, 0.4412], ["Ga", 0.3333, 0.6667, 0.4412], ["Ga", 0.3333, 0.1667, 0.4412], ["Ga", 0.5, 0.5, 0.4412], ["Ga", 0.6667, 0.8333, 0.4412], ["Ga", 0.5, 0.0, 0.4412], ["Ga", 0.6667, 0.3333, 0.4412], ["Ga", 0.8333, 0.6667, 0.4412], ["Ga", 0.8333, 0.1667, 0.4412], ["N", 0.1667, 0.6667, 0.4288], ["N", 0.3333, 1.0, 0.4288], ["N", 0.1667, 0.1667, 0.4288], ["N", 0.3333, 0.5, 0.4288], ["N", 0.5, 0.8333, 0.4288], ["N", 0.5, 0.3333, 0.4288], ["N", 0.6667, 0.6667, 0.4288], ["N", 0.8333, 1.0, 0.4288], ["N", 0.6667, 0.1667, 0.4288], ["N", 0.8333, 0.5, 0.4288], ["N", 0.0, 0.8333, 0.4288], ["N", 1.0, 0.3333, 0.4288], ["Ga", 0.1667, 0.6667, 0.391], ["Ga", 0.3333, 1.0, 0.391], ["Ga", 0.1667, 0.1667, 0.391], ["Ga", 0.3333, 0.5, 0.391], ["Ga", 0.5, 0.8333, 0.391], ["Ga", 0.5, 0.3333, 0.391], ["Ga", 0.6667, 0.6667, 0.391], ["Ga", 0.8333, 1.0, 0.391], ["Ga", 0.6667, 0.1667, 0.391], ["Ga", 0.8333, 0.5, 0.391], ["Ga", 0.0, 0.8333, 0.391], ["Ga", 1.0, 0.3333, 0.391], ["N", 0.0, 0.5, 0.3787], ["N", 0.1667, 0.8333, 0.3787], ["N", 0.0, 0.0, 0.3787], ["N", 0.1667, 0.3333, 0.3787], ["N", 0.3333, 0.6667, 0.3787], ["N", 0.3333, 0.1667, 0.3787], ["N", 0.5, 0.5, 0.3787], ["N", 0.6667, 0.8333, 0.3787], ["N", 0.5, 0.0, 0.3787], ["N", 0.6667, 0.3333, 0.3787], ["N", 0.8333, 0.6667, 0.3787], ["N", 0.8333, 0.1667, 0.3787], ["Ga", 0.0, 0.5, 0.3409], ["Ga", 0.1667, 0.8333, 0.3409], ["Ga", 0.0, 0.0, 0.3409], ["Ga", 0.1667, 0.3333, 0.3409], ["Ga", 0.3333, 0.6667, 0.3409], ["Ga", 0.3333, 0.1667, 0.3409], ["Ga", 0.5, 0.5, 0.3409], ["Ga", 0.6667, 0.8333, 0.3409], ["Ga", 0.5, 0.0, 0.3409], ["Ga", 0.6667, 0.3333, 0.3409], ["Ga", 0.8333, 0.6667, 0.3409], ["Ga", 0.8333, 0.1667, 0.3409], ["N", 0.1667, 0.6667, 0.3286], ["N", 0.3333, 1.0, 0.3286], ["N", 0.1667, 0.1667, 0.3286], ["N", 0.3333, 0.5, 0.3286], ["N", 0.5, 0.8333, 0.3286], ["N", 0.5, 0.3333, 0.3286], ["N", 0.6667, 0.6667, 0.3286], ["N", 0.8333, 1.0, 0.3286], ["N", 0.6667, 0.1667, 0.3286], ["N", 0.8333, 0.5, 0.3286], ["N", 0.0, 0.8333, 0.3286], ["N", 1.0, 0.3333, 0.3286], ["H", 0.3333, 1.0, 0.3089], ["H", 0.1667, 0.1667, 0.3089], ["H", 0.3333, 0.5, 0.3089], ["H", 0.5, 0.8333, 0.3089], ["H", 0.6667, 0.6667, 0.3089], ["H", 0.6667, 0.1667, 0.3089], ["H", 0.8333, 0.5, 0.3089], ["H", 0.0, 0.8333, 0.3089], ["H", 1.0, 0.3333, 0.3089], ["Ga", 0.9911, 0.4955, 0.9995], ["Ga", 0.1684, 0.8275, 0.9982], ["Ga", 0.9986, 0.9919, 1.0], ["Ga", 0.1585, 0.3285, 0.9979], ["Ga", 0.3269, 0.6602, 0.9974], ["Ga", 0.3358, 0.1633, 0.0007], ["Ga", 0.4959, 0.4995, 0.9982], ["Ga", 0.663, 0.845, 0.0028], ["Ga", 0.5157, 0.9978, 0.0023], ["Ga", 0.6666, 0.3376, 0.9994], ["Ga", 0.8289, 0.6684, 0.0037], ["Ga", 0.8143, 0.1479, 0.0014], ["N", 0.1618, 0.6596, 0.0116], ["N", 0.3395, 0.9949, 0.0107], ["N", 0.1654, 0.1634, 0.0114], ["N", 0.3255, 0.494, 0.0109], ["N", 0.4884, 0.8221, 0.0138], ["N", 0.499, 0.3344, 0.012], ["N", 0.6578, 0.6707, 0.0125], ["N", 0.8386, 0.9973, 0.0137], ["N", 0.665, 0.1737, 0.0138], ["N", 0.8295, 0.4995, 0.0133], ["N", 0.006, 0.8328, 0.013], ["N", 0.9879, 0.323, 0.0104], ["Ga", 0.1666, 0.666, 0.0494], ["Ga", 0.3335, 0.9988, 0.0496], ["Ga", 0.1665, 0.1669, 0.0495], ["Ga", 0.3325, 0.4995, 0.049], ["Ga", 0.4973, 0.8307, 0.051], ["Ga", 0.5005, 0.3341, 0.0497], ["Ga", 0.6643, 0.6664, 0.0503], ["Ga", 0.835, 0.9999, 0.0512], ["Ga", 0.6667, 0.1687, 0.0511], ["Ga", 0.8331, 0.4991, 0.0505], ["Ga", 0.002, 0.834, 0.0504], ["Ga", 0.9992, 0.3325, 0.0493], ["N", 0.0, 0.5, 0.0625], ["N", 0.1667, 0.8333, 0.0625], ["N", 0.0, 0.0, 0.0625], ["N", 0.1667, 0.3333, 0.0625], ["N", 0.3333, 0.6667, 0.0625], ["N", 0.3333, 0.1667, 0.0625], ["N", 0.5, 0.5, 0.0625], ["N", 0.6667, 0.8333, 0.0625], ["N", 0.5, 0.0, 0.0625], ["N", 0.6667, 0.3333, 0.0625], ["N", 0.8333, 0.6667, 0.0625], ["N", 0.8333, 0.1667, 0.0625], ["Ga", 0.0, 0.5, 0.1002], ["Ga", 0.1667, 0.8333, 0.1002], ["Ga", 0.0, 0.0, 0.1002], ["Ga", 0.1667, 0.3333, 0.1002], ["Ga", 0.3333, 0.6667, 0.1002], ["Ga", 0.3333, 0.1667, 0.1002], ["Ga", 0.5, 0.5, 0.1002], ["Ga", 0.6667, 0.8333, 0.1002], ["Ga", 0.5, 0.0, 0.1002], ["Ga", 0.6667, 0.3333, 0.1002], ["Ga", 0.8333, 0.6667, 0.1002], ["Ga", 0.8333, 0.1667, 0.1002], ["N", 0.1667, 0.6667, 0.1126], ["N", 0.3333, 1.0, 0.1126], ["N", 0.1667, 0.1667, 0.1126], ["N", 0.3333, 0.5, 0.1126], ["N", 0.5, 0.8333, 0.1126], ["N", 0.5, 0.3333, 0.1126], ["N", 0.6667, 0.6667, 0.1126], ["N", 0.8333, 1.0, 0.1126], ["N", 0.6667, 0.1667, 0.1126], ["N", 0.8333, 0.5, 0.1126], ["N", 0.0, 0.8333, 0.1126], ["N", 1.0, 0.3333, 0.1126], ["Ga", 0.1667, 0.6667, 0.1503], ["Ga", 0.3333, 1.0, 0.1503], ["Ga", 0.1667, 0.1667, 0.1503], ["Ga", 0.3333, 0.5, 0.1503], ["Ga", 0.5, 0.8333, 0.1503], ["Ga", 0.5, 0.3333, 0.1503], ["Ga", 0.6667, 0.6667, 0.1503], ["Ga", 0.8333, 1.0, 0.1503], ["Ga", 0.6667, 0.1667, 0.1503], ["Ga", 0.8333, 0.5, 0.1503], ["Ga", 0.0, 0.8333, 0.1503], ["Ga", 1.0, 0.3333, 0.1503], ["N", 0.0, 0.5, 0.1627], ["N", 0.1667, 0.8333, 0.1627], ["N", 0.0, 0.0, 0.1627], ["N", 0.1667, 0.3333, 0.1627], ["N", 0.3333, 0.6667, 0.1627], ["N", 0.3333, 0.1667, 0.1627], ["N", 0.5, 0.5, 0.1627], ["N", 0.6667, 0.8333, 0.1627], ["N", 0.5, 0.0, 0.1627], ["N", 0.6667, 0.3333, 0.1627], ["N", 0.8333, 0.6667, 0.1627], ["N", 0.8333, 0.1667, 0.1627], ["Ga", 0.0, 0.5, 0.2005], ["Ga", 0.1667, 0.8333, 0.2005], ["Ga", 0.0, 0.0, 0.2005], ["Ga", 0.1667, 0.3333, 0.2005], ["Ga", 0.3333, 0.6667, 0.2005], ["Ga", 0.3333, 0.1667, 0.2005], ["Ga", 0.5, 0.5, 0.2005], ["Ga", 0.6667, 0.8333, 0.2005], ["Ga", 0.5, 0.0, 0.2005], ["Ga", 0.6667, 0.3333, 0.2005], ["Ga", 0.8333, 0.6667, 0.2005], ["Ga", 0.8333, 0.1667, 0.2005], ["N", 0.1667, 0.6667, 0.2128], ["N", 0.3333, 1.0, 0.2128], ["N", 0.1667, 0.1667, 0.2128], ["N", 0.3333, 0.5, 0.2128], ["N", 0.5, 0.8333, 0.2128], ["N", 0.5, 0.3333, 0.2128], ["N", 0.6667, 0.6667, 0.2128], ["N", 0.8333, 1.0, 0.2128], ["N", 0.6667, 0.1667, 0.2128], ["N", 0.8333, 0.5, 0.2128], ["N", 0.0, 0.8333, 0.2128], ["N", 1.0, 0.3333, 0.2128], ["H", 0.3333, 1.0, 0.2325], ["H", 0.1667, 0.1667, 0.2325], ["H", 0.3333, 0.5, 0.2325], ["H", 0.5, 0.8333, 0.2325], ["H", 0.6667, 0.6667, 0.2325], ["H", 0.6667, 0.1667, 0.2325], ["H", 0.8333, 0.5, 0.2325], ["H", 0.0, 0.8333, 0.2325], ["H", 1.0, 0.3333, 0.2325], ["O", 0.2065, 0.568, 0.7926], ["Zn", 0.1614, 0.9985, 0.5917], ["Ba", 0.5027, 0.1578, 0.6125], ["Zn", 0.8549, 0.1326, 0.8038], ["Ba", 0.1665, 0.4908, 0.6667], ["Ba", 0.5913, 0.3402, 0.7431], ["O", 0.3292, 0.3737, 0.6301], ["O", 0.1587, 0.0322, 0.6284], ["O", 0.1839, 0.1794, 0.8368], ["Ba", 0.9174, 0.2945, 0.9301], ["Zn", 0.6867, 0.1468, 0.7636], ["O", 0.0107, 0.4407, 0.6287], ["O", 0.819, 0.6797, 0.9696], ["O", 0.4078, 0.8682, 0.6264], ["O", 0.7781, 0.8135, 0.8208], ["O", 0.0863, 0.1841, 0.7285], ["O", 0.7031, 0.4294, 0.6302], ["Zn", 0.8174, 0.8203, 0.593], ["O", 0.4959, 0.491, 0.9628], ["Zn", 0.1623, 0.1512, 0.9569], ["Ba", 0.581, 0.4979, 0.6658], ["Zn", 0.2662, 0.5408, 0.8252], ["Zn", 0.9282, 0.1851, 0.7132], ["Ba", 0.7117, 0.9537, 0.6587], ["O", 0.3309, 0.6737, 0.9621], ["O", 0.3353, 0.9262, 0.8883], ["O", 0.6842, 0.3355, 0.5776], ["Zn", 0.7005, 0.3851, 0.854], ["Zn", 0.152, 0.6387, 0.9472], ["O", 0.1442, 0.8049, 0.7396], ["Zn", 0.6804, 0.8321, 0.793], ["O", 0.5856, 0.8455, 0.9027], ["O", 0.5149, 0.0064, 0.6816], ["O", 0.5545, 0.6813, 0.7715], ["Ba", 0.1549, 0.0431, 0.7967], ["O", 0.4592, 0.241, 0.9163], ["Zn", 0.4743, 0.8815, 0.8814], ["O", 0.4202, 0.5174, 0.8301], ["O", 0.9893, 0.9853, 0.5781], ["Zn", 0.2744, 0.1981, 0.6458], ["Ba", 0.1572, 0.0083, 0.7083], ["O", 0.1728, 0.8379, 0.5784], ["Zn", 0.4666, 0.6804, 0.7048], ["Zn", 0.69, 0.6853, 0.7479], ["Ba", 0.038, 0.5211, 0.586], ["O", 0.413, 0.0059, 0.8087], ["O", 0.8617, 0.1925, 0.575], ["Ba", 0.9419, 0.4898, 0.7977], ["O", 0.7834, 0.5819, 0.7587], ["O", 0.3122, 0.6681, 0.5771], ["O", 0.9768, 0.4975, 0.9639], ["O", 0.3931, 0.2884, 0.7874], ["O", 0.9376, 0.2931, 0.683], ["O", 0.9384, 0.879, 0.683], ["O", 0.9944, 0.9812, 0.9633], ["Zn", 0.3728, 0.8328, 0.6626], ["Zn", 0.5086, 0.2034, 0.8043], ["O", 0.1368, 0.3062, 0.962], ["Ba", 0.3786, 0.8218, 0.7687], ["O", 0.6639, 0.0001, 0.9776], ["O", 0.1852, 0.7399, 0.6778], ["O", 0.5185, 0.2961, 0.8387], ["Ba", 0.0079, 0.1846, 0.6107], ["Ba", 0.9871, 0.7814, 0.6451], ["O", 0.0039, 0.1705, 0.7833], ["O", 0.6258, 0.6592, 0.7117], ["O", 0.6689, 0.996, 0.7864], ["Ba", 0.2495, 0.4199, 0.7611], ["Zn", 0.8069, 0.8431, 0.7088], ["O", 0.6548, 0.3471, 0.6938], ["Zn", 0.6151, 0.4128, 0.9022], ["Ba", 0.3198, 0.1372, 0.8745], ["O", 0.5086, 0.0055, 0.5762], ["Ba", 0.9855, 0.6449, 0.884], ["O", 0.3317, 0.1545, 0.9647], ["Ba", 0.6343, 0.5312, 0.8027], ["Ba", 0.3233, 0.4863, 0.9278], ["Zn", 0.2001, 0.7238, 0.7139], ["Ba", 0.4839, 0.6718, 0.6125], ["Zn", 0.9229, 0.7635, 0.8275], ["O", 0.1164, 0.5388, 0.9139], ["Zn", 0.6069, 0.0225, 0.7157], ["Zn", 0.3529, 0.3253, 0.8246], ["O", 0.8924, 0.6788, 0.9239], ["O", 0.8126, 0.2505, 0.7343], ["Zn", 0.1156, 0.4337, 0.8793], ["O", 0.7566, 0.9904, 0.709], ["O", 0.5161, 0.4985, 0.5794], ["O", 0.4848, 0.8415, 0.8452], ["O", 0.8384, 0.6633, 0.5786], ["Ba", 0.4147, 0.9908, 0.9355], ["O", 0.5611, 0.5466, 0.9023], ["O", 0.3653, 0.2156, 0.6772], ["Zn", 0.4975, 0.3261, 0.95], ["O", 0.7339, 0.1382, 0.6247], ["Zn", 0.8131, 0.3368, 0.6315], ["O", 0.7599, 0.3891, 0.8886], ["O", 0.3068, 0.6363, 0.7248], ["O", 0.6742, 0.3412, 0.9632], ["O", 0.6834, 0.2914, 0.7854], ["Zn", 0.5037, 0.1676, 0.6826], ["Zn", 0.6873, 0.4925, 0.5946], ["O", 0.5125, 0.0581, 0.7416], ["O", 0.7773, 0.1365, 0.8345], ["Zn", 0.822, 0.5284, 0.9508], ["Zn", 0.6911, 0.0444, 0.5899], ["O", 0.7582, 0.7832, 0.6283], ["O", 0.1459, 0.5468, 0.8515], ["O", 0.4563, 0.6999, 0.6681], ["O", 0.0452, 0.8783, 0.8546], ["O", 0.8288, 0.5577, 0.8364], ["Zn", 0.5842, 0.0077, 0.8242], ["Ba", 0.6818, 0.7427, 0.9354], ["Zn", 0.3351, 0.3481, 0.5922], ["Zn", 0.9726, 0.7451, 0.7591], ["Zn", 0.9943, 0.8123, 0.951], ["Ba", 0.5966, 0.696, 0.8617], ["O", 0.0312, 0.7672, 0.7963], ["O", 0.0706, 0.2673, 0.8946], ["Zn", 0.9492, 0.0579, 0.7534], ["Zn", 0.8047, 0.3213, 0.6993], ["Ba", 0.2375, 0.8117, 0.8379], ["O", 0.8887, 0.8687, 0.7459], ["Ba", 0.9541, 0.0701, 0.8593], ["O", 0.6732, 0.8596, 0.5782], ["O", 0.3239, 0.1729, 0.5783], ["O", 0.1739, 0.3529, 0.5776], ["Zn", 0.3413, 0.8427, 0.5919], ["O", 0.1674, 0.8198, 0.9617]]}, "structure_after_r2scan": {"lattice_angstrom": [[9.567, 5.524, 0.0], [-9.567, 5.524, 0.0], [0.0, 0.0, 51.826]], "sites_fractional": [["Ga", 0.9993, 0.5017, 0.5289], ["Ga", 0.1669, 0.8358, 0.5423], ["Ga", 0.997, 1.0, 0.5423], ["Ga", 0.17, 0.3354, 0.5426], ["Ga", 0.3352, 0.666, 0.5423], ["Ga", 0.3339, 0.1685, 0.5425], ["Ga", 0.505, 0.501, 0.5434], ["Ga", 0.6665, 0.8375, 0.5426], ["Ga", 0.5015, 0.0016, 0.5409], ["Ga", 0.6664, 0.3287, 0.5428], ["Ga", 0.8355, 0.6686, 0.5427], ["Ga", 0.8372, 0.1702, 0.541], ["N", 0.1693, 0.6707, 0.5283], ["N", 0.3333, 0.0016, 0.5294], ["N", 0.1655, 0.1668, 0.5297], ["N", 0.3379, 0.501, 0.5298], ["N", 0.4991, 0.8326, 0.529], ["N", 0.5014, 0.3336, 0.5297], ["N", 0.6687, 0.6696, 0.5302], ["N", 0.8336, 0.0011, 0.5288], ["N", 0.6688, 0.1669, 0.5285], ["N", 0.8303, 0.5005, 0.5284], ["N", 0.0007, 0.8339, 0.5294], ["N", 0.0052, 0.336, 0.5278], ["Ga", 0.1721, 0.6723, 0.4903], ["Ga", 0.3337, 0.0012, 0.4918], ["Ga", 0.1665, 0.1661, 0.4921], ["Ga", 0.3346, 0.5001, 0.4921], ["Ga", 0.5008, 0.8336, 0.4917], ["Ga", 0.4994, 0.3333, 0.4921], ["Ga", 0.6661, 0.6672, 0.4923], ["Ga", 0.8332, 0.9991, 0.4916], ["Ga", 0.6667, 0.1667, 0.4914], ["Ga", 0.8277, 0.5001, 0.4903], ["Ga", 1.0, 0.8337, 0.4919], ["Ga", 0.0008, 0.3291, 0.49], ["N", 0.0, 0.5, 0.4789], ["N", 0.1667, 0.8333, 0.4789], ["N", 0.0, 0.0, 0.4789], ["N", 0.1667, 0.3333, 0.4789], ["N", 0.3333, 0.6667, 0.4789], ["N", 0.3333, 0.1667, 0.4789], ["N", 0.5, 0.5, 0.4789], ["N", 0.6667, 0.8333, 0.4789], ["N", 0.5, 0.0, 0.4789], ["N", 0.6667, 0.3333, 0.4789], ["N", 0.8333, 0.6667, 0.4789], ["N", 0.8333, 0.1667, 0.4789], ["Ga", 0.0, 0.5, 0.4412], ["Ga", 0.1667, 0.8333, 0.4412], ["Ga", 0.0, 0.0, 0.4412], ["Ga", 0.1667, 0.3333, 0.4412], ["Ga", 0.3333, 0.6667, 0.4412], ["Ga", 0.3333, 0.1667, 0.4412], ["Ga", 0.5, 0.5, 0.4412], ["Ga", 0.6667, 0.8333, 0.4412], ["Ga", 0.5, 0.0, 0.4412], ["Ga", 0.6667, 0.3333, 0.4412], ["Ga", 0.8333, 0.6667, 0.4412], ["Ga", 0.8333, 0.1667, 0.4412], ["N", 0.1667, 0.6667, 0.4288], ["N", 0.3333, 1.0, 0.4288], ["N", 0.1667, 0.1667, 0.4288], ["N", 0.3333, 0.5, 0.4288], ["N", 0.5, 0.8333, 0.4288], ["N", 0.5, 0.3333, 0.4288], ["N", 0.6667, 0.6667, 0.4288], ["N", 0.8333, 1.0, 0.4288], ["N", 0.6667, 0.1667, 0.4288], ["N", 0.8333, 0.5, 0.4288], ["N", 0.0, 0.8333, 0.4288], ["N", 1.0, 0.3333, 0.4288], ["Ga", 0.1667, 0.6667, 0.391], ["Ga", 0.3333, 1.0, 0.391], ["Ga", 0.1667, 0.1667, 0.391], ["Ga", 0.3333, 0.5, 0.391], ["Ga", 0.5, 0.8333, 0.391], ["Ga", 0.5, 0.3333, 0.391], ["Ga", 0.6667, 0.6667, 0.391], ["Ga", 0.8333, 1.0, 0.391], ["Ga", 0.6667, 0.1667, 0.391], ["Ga", 0.8333, 0.5, 0.391], ["Ga", 0.0, 0.8333, 0.391], ["Ga", 1.0, 0.3333, 0.391], ["N", 0.0, 0.5, 0.3787], ["N", 0.1667, 0.8333, 0.3787], ["N", 0.0, 0.0, 0.3787], ["N", 0.1667, 0.3333, 0.3787], ["N", 0.3333, 0.6667, 0.3787], ["N", 0.3333, 0.1667, 0.3787], ["N", 0.5, 0.5, 0.3787], ["N", 0.6667, 0.8333, 0.3787], ["N", 0.5, 0.0, 0.3787], ["N", 0.6667, 0.3333, 0.3787], ["N", 0.8333, 0.6667, 0.3787], ["N", 0.8333, 0.1667, 0.3787], ["Ga", 0.0, 0.5, 0.3409], ["Ga", 0.1667, 0.8333, 0.3409], ["Ga", 0.0, 0.0, 0.3409], ["Ga", 0.1667, 0.3333, 0.3409], ["Ga", 0.3333, 0.6667, 0.3409], ["Ga", 0.3333, 0.1667, 0.3409], ["Ga", 0.5, 0.5, 0.3409], ["Ga", 0.6667, 0.8333, 0.3409], ["Ga", 0.5, 0.0, 0.3409], ["Ga", 0.6667, 0.3333, 0.3409], ["Ga", 0.8333, 0.6667, 0.3409], ["Ga", 0.8333, 0.1667, 0.3409], ["N", 0.1667, 0.6667, 0.3286], ["N", 0.3333, 1.0, 0.3286], ["N", 0.1667, 0.1667, 0.3286], ["N", 0.3333, 0.5, 0.3286], ["N", 0.5, 0.8333, 0.3286], ["N", 0.5, 0.3333, 0.3286], ["N", 0.6667, 0.6667, 0.3286], ["N", 0.8333, 1.0, 0.3286], ["N", 0.6667, 0.1667, 0.3286], ["N", 0.8333, 0.5, 0.3286], ["N", 0.0, 0.8333, 0.3286], ["N", 1.0, 0.3333, 0.3286], ["H", 0.3333, 1.0, 0.3089], ["H", 0.1667, 0.1667, 0.3089], ["H", 0.3333, 0.5, 0.3089], ["H", 0.5, 0.8333, 0.3089], ["H", 0.6667, 0.6667, 0.3089], ["H", 0.6667, 0.1667, 0.3089], ["H", 0.8333, 0.5, 0.3089], ["H", 0.0, 0.8333, 0.3089], ["H", 1.0, 0.3333, 0.3089], ["Ga", 0.9923, 0.4969, 0.9989], ["Ga", 0.17, 0.8287, 0.9982], ["Ga", 0.9994, 0.9929, 0.9998], ["Ga", 0.159, 0.3293, 0.998], ["Ga", 0.3285, 0.6618, 0.9974], ["Ga", 0.3362, 0.1648, 0.001], ["Ga", 0.4969, 0.5015, 0.9986], ["Ga", 0.6634, 0.8448, 0.0028], ["Ga", 0.5164, 0.999, 0.0022], ["Ga", 0.6677, 0.3385, 0.9992], ["Ga", 0.83, 0.6691, 0.0032], ["Ga", 0.8144, 0.1492, 0.0009], ["N", 0.1629, 0.6607, 0.0115], ["N", 0.3403, 0.9962, 0.0109], ["N", 0.1656, 0.1642, 0.0116], ["N", 0.3261, 0.4952, 0.0112], ["N", 0.4902, 0.8238, 0.0138], ["N", 0.5003, 0.3357, 0.0121], ["N", 0.66, 0.672, 0.0125], ["N", 0.8385, 0.9984, 0.0135], ["N", 0.6659, 0.1746, 0.0139], ["N", 0.8309, 0.5006, 0.0131], ["N", 0.0068, 0.8336, 0.0128], ["N", 0.9885, 0.3245, 0.0104], ["Ga", 0.1664, 0.6659, 0.0492], ["Ga", 0.3338, 0.9988, 0.0495], ["Ga", 0.1664, 0.167, 0.0496], ["Ga", 0.3323, 0.4997, 0.049], ["Ga", 0.4975, 0.8309, 0.051], ["Ga", 0.5007, 0.3343, 0.0497], ["Ga", 0.6647, 0.6667, 0.0502], ["Ga", 0.835, 0.0001, 0.051], ["Ga", 0.6668, 0.1689, 0.051], ["Ga", 0.8333, 0.4992, 0.0503], ["Ga", 0.002, 0.8341, 0.0502], ["Ga", 0.9989, 0.3326, 0.0491], ["N", 0.0, 0.5, 0.0625], ["N", 0.1667, 0.8333, 0.0625], ["N", 0.0, 0.0, 0.0625], ["N", 0.1667, 0.3333, 0.0625], ["N", 0.3333, 0.6667, 0.0625], ["N", 0.3333, 0.1667, 0.0625], ["N", 0.5, 0.5, 0.0625], ["N", 0.6667, 0.8333, 0.0625], ["N", 0.5, 0.0, 0.0625], ["N", 0.6667, 0.3333, 0.0625], ["N", 0.8333, 0.6667, 0.0625], ["N", 0.8333, 0.1667, 0.0625], ["Ga", 0.0, 0.5, 0.1002], ["Ga", 0.1667, 0.8333, 0.1002], ["Ga", 0.0, 0.0, 0.1002], ["Ga", 0.1667, 0.3333, 0.1002], ["Ga", 0.3333, 0.6667, 0.1002], ["Ga", 0.3333, 0.1667, 0.1002], ["Ga", 0.5, 0.5, 0.1002], ["Ga", 0.6667, 0.8333, 0.1002], ["Ga", 0.5, 0.0, 0.1002], ["Ga", 0.6667, 0.3333, 0.1002], ["Ga", 0.8333, 0.6667, 0.1002], ["Ga", 0.8333, 0.1667, 0.1002], ["N", 0.1667, 0.6667, 0.1126], ["N", 0.3333, 1.0, 0.1126], ["N", 0.1667, 0.1667, 0.1126], ["N", 0.3333, 0.5, 0.1126], ["N", 0.5, 0.8333, 0.1126], ["N", 0.5, 0.3333, 0.1126], ["N", 0.6667, 0.6667, 0.1126], ["N", 0.8333, 1.0, 0.1126], ["N", 0.6667, 0.1667, 0.1126], ["N", 0.8333, 0.5, 0.1126], ["N", 0.0, 0.8333, 0.1126], ["N", 1.0, 0.3333, 0.1126], ["Ga", 0.1667, 0.6667, 0.1503], ["Ga", 0.3333, 1.0, 0.1503], ["Ga", 0.1667, 0.1667, 0.1503], ["Ga", 0.3333, 0.5, 0.1503], ["Ga", 0.5, 0.8333, 0.1503], ["Ga", 0.5, 0.3333, 0.1503], ["Ga", 0.6667, 0.6667, 0.1503], ["Ga", 0.8333, 1.0, 0.1503], ["Ga", 0.6667, 0.1667, 0.1503], ["Ga", 0.8333, 0.5, 0.1503], ["Ga", 0.0, 0.8333, 0.1503], ["Ga", 1.0, 0.3333, 0.1503], ["N", 0.0, 0.5, 0.1627], ["N", 0.1667, 0.8333, 0.1627], ["N", 0.0, 0.0, 0.1627], ["N", 0.1667, 0.3333, 0.1627], ["N", 0.3333, 0.6667, 0.1627], ["N", 0.3333, 0.1667, 0.1627], ["N", 0.5, 0.5, 0.1627], ["N", 0.6667, 0.8333, 0.1627], ["N", 0.5, 0.0, 0.1627], ["N", 0.6667, 0.3333, 0.1627], ["N", 0.8333, 0.6667, 0.1627], ["N", 0.8333, 0.1667, 0.1627], ["Ga", 0.0, 0.5, 0.2005], ["Ga", 0.1667, 0.8333, 0.2005], ["Ga", 0.0, 0.0, 0.2005], ["Ga", 0.1667, 0.3333, 0.2005], ["Ga", 0.3333, 0.6667, 0.2005], ["Ga", 0.3333, 0.1667, 0.2005], ["Ga", 0.5, 0.5, 0.2005], ["Ga", 0.6667, 0.8333, 0.2005], ["Ga", 0.5, 0.0, 0.2005], ["Ga", 0.6667, 0.3333, 0.2005], ["Ga", 0.8333, 0.6667, 0.2005], ["Ga", 0.8333, 0.1667, 0.2005], ["N", 0.1667, 0.6667, 0.2128], ["N", 0.3333, 1.0, 0.2128], ["N", 0.1667, 0.1667, 0.2128], ["N", 0.3333, 0.5, 0.2128], ["N", 0.5, 0.8333, 0.2128], ["N", 0.5, 0.3333, 0.2128], ["N", 0.6667, 0.6667, 0.2128], ["N", 0.8333, 1.0, 0.2128], ["N", 0.6667, 0.1667, 0.2128], ["N", 0.8333, 0.5, 0.2128], ["N", 0.0, 0.8333, 0.2128], ["N", 1.0, 0.3333, 0.2128], ["H", 0.3333, 1.0, 0.2325], ["H", 0.1667, 0.1667, 0.2325], ["H", 0.3333, 0.5, 0.2325], ["H", 0.5, 0.8333, 0.2325], ["H", 0.6667, 0.6667, 0.2325], ["H", 0.6667, 0.1667, 0.2325], ["H", 0.8333, 0.5, 0.2325], ["H", 0.0, 0.8333, 0.2325], ["H", 1.0, 0.3333, 0.2325], ["O", 0.1996, 0.5301, 0.7915], ["Zn", 0.1576, 0.9932, 0.5916], ["Ba", 0.5019, 0.1539, 0.6123], ["Zn", 0.893, 0.1356, 0.8019], ["Ba", 0.1662, 0.4718, 0.6672], ["Ba", 0.6198, 0.3351, 0.7392], ["O", 0.32, 0.3614, 0.6305], ["O", 0.1457, 0.021, 0.6282], ["O", 0.1863, 0.184, 0.8396], ["Ba", 0.9186, 0.2907, 0.9292], ["Zn", 0.6833, 0.1285, 0.7638], ["O", 0.0081, 0.4354, 0.6294], ["O", 0.8236, 0.6811, 0.9691], ["O", 0.4052, 0.8613, 0.6265], ["O", 0.8152, 0.8306, 0.8218], ["O", 0.0859, 0.1652, 0.7262], ["O", 0.7048, 0.4273, 0.6292], ["Zn", 0.8165, 0.817, 0.593], ["O", 0.4991, 0.4988, 0.9636], ["Zn", 0.1635, 0.1526, 0.9565], ["Ba", 0.5801, 0.4875, 0.665], ["Zn", 0.2661, 0.5153, 0.8236], ["Zn", 0.9187, 0.1514, 0.7123], ["Ba", 0.7159, 0.9469, 0.6585], ["O", 0.335, 0.6758, 0.9621], ["O", 0.4096, 0.9597, 0.8911], ["O", 0.6818, 0.3323, 0.5773], ["Zn", 0.6881, 0.381, 0.8566], ["Zn", 0.1577, 0.6411, 0.9466], ["O", 0.1487, 0.7842, 0.7399], ["Zn", 0.709, 0.8346, 0.7936], ["O", 0.7168, 0.9401, 0.8996], ["O", 0.514, 0.9894, 0.682], ["O", 0.5753, 0.6839, 0.7736], ["Ba", 0.167, 0.023, 0.8019], ["O", 0.4424, 0.2614, 0.9166], ["Zn", 0.5732, 0.953, 0.8839], ["O", 0.4313, 0.5173, 0.832], ["O", 0.9867, 0.9826, 0.5779], ["Zn", 0.2662, 0.1842, 0.6461], ["Ba", 0.1527, 0.9786, 0.7075], ["O", 0.1702, 0.833, 0.5783], ["Zn", 0.4711, 0.6672, 0.7042], ["Zn", 0.6957, 0.6769, 0.7479], ["Ba", 0.0351, 0.5108, 0.5864], ["O", 0.4339, 0.9999, 0.8097], ["O", 0.8595, 0.1903, 0.5754], ["Ba", 0.9477, 0.4669, 0.8053], ["O", 0.784, 0.5683, 0.7581], ["O", 0.3091, 0.6621, 0.5771], ["O", 0.979, 0.4997, 0.9633], ["O", 0.3991, 0.2812, 0.7891], ["O", 0.9324, 0.2473, 0.6792], ["O", 0.9359, 0.854, 0.6815], ["O", 0.9966, 0.9814, 0.9633], ["Zn", 0.3714, 0.8171, 0.6626], ["Zn", 0.5127, 0.1957, 0.8029], ["O", 0.1351, 0.3054, 0.9623], ["Ba", 0.369, 0.7971, 0.7688], ["O", 0.6632, 0.0036, 0.977], ["O", 0.1838, 0.7192, 0.6778], ["O", 0.5167, 0.2821, 0.8392], ["Ba", 0.005, 0.1786, 0.6116], ["Ba", 0.9807, 0.7604, 0.6432], ["O", 0.0352, 0.1494, 0.7821], ["O", 0.6233, 0.6336, 0.7119], ["O", 0.7033, 0.0026, 0.7876], ["Ba", 0.2493, 0.3881, 0.7596], ["Zn", 0.8047, 0.8174, 0.7073], ["O", 0.6615, 0.3292, 0.6888], ["Zn", 0.6082, 0.4292, 0.9032], ["Ba", 0.3197, 0.1299, 0.8745], ["O", 0.5059, 0.0005, 0.5762], ["Ba", 0.983, 0.6349, 0.8833], ["O", 0.3339, 0.1593, 0.9652], ["Ba", 0.6438, 0.5213, 0.8011], ["Ba", 0.326, 0.4809, 0.9279], ["Zn", 0.203, 0.7035, 0.7137], ["Ba", 0.4824, 0.6667, 0.6129], ["Zn", 0.9438, 0.7565, 0.8285], ["O", 0.126, 0.5461, 0.913], ["Zn", 0.6087, 0.0088, 0.7164], ["Zn", 0.3588, 0.3215, 0.8255], ["O", 0.8994, 0.6854, 0.9232], ["O", 0.7912, 0.2169, 0.7292], ["Zn", 0.1281, 0.4382, 0.8793], ["O", 0.7468, 0.9581, 0.7084], ["O", 0.5124, 0.4938, 0.5795], ["O", 0.5576, 0.8872, 0.8484], ["O", 0.8373, 0.6602, 0.5783], ["Ba", 0.4291, 0.0123, 0.9375], ["O", 0.5696, 0.5752, 0.9031], ["O", 0.3631, 0.2, 0.6768], ["Zn", 0.499, 0.335, 0.9509], ["O", 0.7292, 0.1315, 0.6247], ["Zn", 0.8099, 0.3298, 0.6312], ["O", 0.7464, 0.3884, 0.8915], ["O", 0.3114, 0.6185, 0.7248], ["O", 0.6735, 0.3419, 0.963], ["O", 0.6899, 0.2823, 0.7844], ["Zn", 0.499, 0.1483, 0.6808], ["Zn", 0.6857, 0.4899, 0.5942], ["O", 0.5086, 0.0305, 0.7436], ["O", 0.825, 0.1798, 0.8308], ["Zn", 0.8241, 0.5304, 0.9497], ["Zn", 0.6888, 0.0397, 0.59], ["O", 0.7543, 0.7707, 0.6278], ["O", 0.1518, 0.5405, 0.8501], ["O", 0.4561, 0.6849, 0.6675], ["O", 0.0906, 0.8706, 0.8535], ["O", 0.8202, 0.5546, 0.8399], ["Zn", 0.6244, 0.0336, 0.8223], ["Ba", 0.7033, 0.7695, 0.9349], ["Zn", 0.3317, 0.3418, 0.5925], ["Zn", 0.977, 0.7227, 0.7597], ["Zn", 0.0009, 0.8129, 0.9509], ["Ba", 0.6243, 0.7041, 0.8592], ["O", 0.0347, 0.7437, 0.7966], ["O", 0.0823, 0.2761, 0.8965], ["Zn", 0.9674, 0.0361, 0.7526], ["Zn", 0.8019, 0.2877, 0.6925], ["Ba", 0.2976, 0.818, 0.8449], ["O", 0.8975, 0.8491, 0.7438], ["Ba", 0.9441, 0.0796, 0.8616], ["O", 0.6712, 0.8555, 0.5782], ["O", 0.3219, 0.1678, 0.5784], ["O", 0.1708, 0.3474, 0.5778], ["Zn", 0.3384, 0.8366, 0.5921], ["O", 0.174, 0.8234, 0.9619]]}, "definitions": "The barrier for holes is the channel's valence edge less the insulator's, and that for electrons is the insulator's conduction edge less the channel's. By our own rule, the glass's valence edge passes over one filled level for every 20 anions, which in oxides usually puts it 0.2 to 0.7 eV under the highest, and with nitrogen can put it further. Its conduction edge passes over up to as many empty levels that are spread over fewer than ten atoms.", "run_times": ["r²SCAN and HSE06 on the channel's crystal (4 atoms): 11 s on 16 vCPUs (Intel Xeon).", "melt, quench and vibrations of the glass with PET-MAD, 6 runs (114 atoms): 1,185 to 1,468 s each on 4 vCPUs (AMD EPYC, Intel Xeon).", "r²SCAN relaxation of the glass in the DFT code, 6 runs (114 atoms): 325 to 1,140 s each on 16 vCPUs (Intel Xeon).", "levels of the glass in the DFT code, once with HSE06 and twice with dielectric-dependent PBE0, 6 runs (114 atoms): 638 to 1,813 s each on 16 vCPUs (Intel Xeon).", "melt and quench of the insulator on the channel with PET-MAD, 10 runs (297 atoms): 669 to 1,508 s each on 16 vCPUs (AMD EPYC, Intel Xeon).", "r²SCAN relaxation of the stack in the DFT code, 10 runs (387 atoms): 534 to 1,315 s each on 16 vCPUs (Intel Xeon)."]}